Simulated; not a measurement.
{"formula": "VP5O15", "space_group": "Pc", "property": "orbital make-up of the electronic states", "method": {"name": "r²SCAN+rVV10, with Löwdin's projections of the states", "program": "our DFT code", "known_error": "In our tests on 61 crystals, our DFT code and VASP agreed within 0.05 eV on a centre and 1 point on a share nine times in ten, but another choice of orbitals often changes a share by 10 to 60% of itself, and typically moves a centre by 0.1 eV, or by 0.3 for an early metal's d and 0.7 for a metal's p."}, "notes": ["Our DFT code projects the states on free atoms' orbitals, made orthogonal by Löwdin's method, and our own script averages over energy, so counts and shares are approximate.", "A shell's centre is the mean energy of the middle 80% of its filled states, over all its element's atoms, and its marks are the means around their 10% and 90% points. Its count includes its share of the bonds, so a formally empty shell has one too.", "Energies are from the valence-band top, and states are counted down to −12 eV. A shell may have gaps between its marks, so its centre is a mean and needn't be a level. Weight in a distant band can pull a mark far out, and the centre too.", "The shares of the highest filled and the lowest empty state are means over any states that are degenerate with them. Those within 0.3 eV can differ, since a flatter band nearby can outweigh that state.", "The rest of the states lies in shells that aren't named, such as most elements' outer s, or in no orbital, as between the atoms. Most metals' empty p shells aren't projected on, so their neighbours' counts and shares take in part of that weight.", "The remaining notes are on the crystal's structure and ground state.", "Without a U, the gap in r²SCAN+rVV10 of a compound with moments on an open d shell can be several times too narrow.", "r²SCAN+rVV10 can choose the wrong magnetic order, or give one to a crystal that really has none."], "caution": "Some of these results are doubtful; see the notes after them.", "values": {"filled_shells": {"V 3d": {"electrons_per_atom": 2.9, "centre_eV": -4.03, "lower_mark_eV": -8.0, "upper_mark_eV": -0.2}, "P 3p": {"electrons_per_atom": 1.1, "centre_eV": -6.47, "lower_mark_eV": -10.4, "upper_mark_eV": -2.2}, "O 2p": {"electrons_per_atom": 4.8, "centre_eV": -3.92, "lower_mark_eV": -8.1, "upper_mark_eV": -0.9}}, "shares_within_0.3_eV_of_the_valence_band_top_percent": {"O 2p": 78, "V 3d": 19, "P 3p": 1, "the rest": 2}, "shares_within_0.3_eV_of_the_conduction_band_bottom_percent": {"V 3d": 76, "O 2p": 18, "P 3p": 2, "the rest": 3}, "shares_of_the_highest_filled_state_percent": {"O 2p": 96, "P 3p": 2, "the rest": 2}, "shares_of_the_lowest_empty_state_percent": {"V 3d": 81, "O 2p": 13, "P 3p": 3, "the rest": 3}, "other_spins_edge_below_the_valence_band_top_eV": 0.1, "other_spins_edge_above_the_conduction_band_bottom_eV": 0.46, "top_and_bottom_have_opposite_spins": true}, "structure": {"cell": {"a": 5.004, "b": 8.827, "c": 12.763, "beta": 109.82}, "sites": [["V", "2a", 0.0229, -0.0115, 0.0007], ["P", "2a", 0.0121, 0.0288, 0.7499], ["P", "2a", 0.4572, 0.1906, 0.9235], ["P", "2a", 0.2555, 0.4858, 0.8315], ["P", "2a", 0.4585, 0.5191, 0.6467], ["P", "2a", 0.5895, 0.2123, 0.5825], ["O", "2a", 0.0566, 0.0518, 0.1537], ["O", "2a", 0.2095, 0.4142, 0.0616], ["O", "2a", 0.3495, 0.3601, 0.3648], ["O", "2a", 0.28, 0.1372, 0.8003], ["O", "2a", 0.3324, 0.1203, 1.0041], ["O", "2a", 0.2805, 0.166, 0.5554], ["O", "2a", 0.4671, 0.363, 0.9219], ["O", "2a", 0.3596, 0.424, 0.7308], ["O", "2a", 0.6108, 0.3843, 0.5966], ["O", "2a", 0.7611, 0.1389, 0.9464], ["O", "2a", 0.699, 0.3708, 0.1987], ["O", "2a", 0.7279, 0.1524, 0.5036], ["O", "2a", 0.9616, 0.573, 0.3103], ["O", "2a", 0.7498, 0.1414, 0.7036], ["O", "2a", 0.9723, 0.0612, 0.343]], "relaxed_in": "r²SCAN+rVV10", "starting_structure": "a calculated one from the Materials Project"}, "ground_state": {"method": "r²SCAN+rVV10", "program": "our DFT code", "energy_above_hull_meV_per_atom": 121, "magnetic_order": "ferromagnetic", "kind_of_order_is_decided_in_this_method": false}, "notes_on_the_results": {"notes": ["What a shell has below the lowest energy that is counted, as in the 2s bands of N, O and F, is left out, so its count can be short. That limit may run through a band here, so the marks and centres of P 3p may depend on it.", "The remaining notes are on the crystal's structure and ground state.", "The crystal's relaxation moved far from the starting structure.", "The magnetic order is undecided, since the lowest states are too close to rank with confidence."]}, "run_times": {"this_property": ["Our DFT code, r²SCAN+rVV10 single point with density of states (42 atoms, 72 k-points, 385-point k-mesh for the density of states, spin-polarised): 5.9 min on 16 vCPUs (AMD EPYC)."]}}